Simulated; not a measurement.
{"formula": "CrAsS3", "space_group": "Pnma", "property": "Bader charges", "method": {"name": "r²SCAN+rVV10, with Bader's analysis of the density", "program": "our DFT code", "known_error": "In our tests on over 100 crystals, our DFT code's and VASP's mean charges of an element differed by 0.01 e in the median, and by about 0.3 e at most, in perchlorates, where our DFT code's match a calculation with all the electrons."}, "notes": ["Sites are numbered by element in the order of the structure's list, and are given only where an element's atoms differ by 0.05 e or more.", "A Bader charge is not an oxidation state: in a salt it's usually smaller, and in an alloy it also counts how the atoms share the space.", "Our own script averages the atoms' charges, and gives any maximum of the density on a bond between two like atoms of a non-metal or metalloid to those atoms.", "The remaining notes are on the crystal's structure and ground state.", "Without a U, the gap in r²SCAN+rVV10 of a compound with moments on an open d shell can be several times too narrow.", "r²SCAN+rVV10 can choose the wrong magnetic order, or give one to a crystal that really has none."], "caution": "The crystal's structure or ground state is in some doubt; see the notes after the results.", "values": {"mean_charges_e": {"Cr": 1.39, "As": 0.9, "S": -0.77}, "charges_of_unlike_sites_e": {"S1": -0.92, "S2": -0.79, "S3": -0.59}, "mean_basin_volumes_Å3": {"Cr": 9.5, "As": 18.5, "S": 23.1}}, "structure": {"cell": {"a": 8.727, "b": 3.484, "c": 12.791}, "sites": [["Cr", "4c", 0.1461, 0.25, 0.0436], ["As", "4c", 0.05, 0.25, 0.6484], ["S", "4c", 0.006, 0.25, 0.887], ["S", "4c", 0.1729, 0.25, 0.4882], ["S", "4c", 0.2898, 0.25, 0.2061]], "relaxed_in": "r²SCAN+rVV10", "starting_structure": "a calculated one from the Alexandria database"}, "ground_state": {"method": "r²SCAN+rVV10", "program": "our DFT code", "energy_above_hull_meV_per_atom": 2, "magnetic_order": "antiferromagnetic", "kind_of_order_is_decided_in_this_method": false}, "notes_on_the_results": {"notes": ["The remaining notes are on the crystal's structure and ground state.", "Against the structure on which the magnetic orders were first compared, the lowest one's relaxation strains the crystal by up to 2.1% and shifts atoms by up to 0.07 Å."]}, "run_times": {"this_property": ["Our DFT code, r²SCAN+rVV10 single point with Bader charges (20 atoms, 128 k-points, spin-polarised): 61 s on 16 vCPUs (AMD EPYC)."]}}